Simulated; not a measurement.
{"formula": "Zr5Al3C", "space_group": "P6_3/mcm", "property": "pair of antisites", "of": {"defect": "Al and Zr on each other's sites", "charge": 0}, "method": {"name": "r²SCAN supercell, relaxed in a fixed cell", "program": "dft", "known_error": "It wasn't checked against measurement; in seven tests a larger cell changed it by up to 0.34 eV, and may change it by more where the two atoms aren't neighbours or leave their sites."}, "notes": ["Two nearby atoms of unlike elements, from among Al and Zr, were exchanged in a supercell of 54 atoms that repeats every 10.0 Å, and all atoms were relaxed in the fixed cell.", "An element's sites are numbered in the order in which the structure lists them."], "values": {"energy_to_exchange_two_nearby_atoms_eV": 1.53}, "structure": {"cell": {"a": 8.317, "c": 5.628}, "sites": [["Zr", "4d", "1/3", "2/3", 0], ["Zr", "6g", 0.223, 0, 0.25], ["Al", "6g", 0.5992, 0, 0.25], ["C", "2b", 0, 0, 0]], "relaxed_in": "r²SCAN", "starting_structure": "a calculated one from the Materials Project"}, "ground_state": {"method": "r²SCAN", "program": "dft", "energy_above_hull_meV_per_atom": 61, "magnetic_order": "none"}, "notes_on_the_results": {"notes": ["The cheapest pair is Al–Zr1 (2.90 Å), whose exchange takes 1.53 eV.", "The mean distance to the atoms that were nearest to each site goes from 2.99 to 3.12 Å with Zr on Al's site (1 Al and 8 Zr, which end at 2.73 to 3.72 Å) and from 2.88 to 2.85 Å with Al on Zr1's site (3 Zr and 5 Al, which end at 2.58 to 3.39 Å). The distances that shorten by 0.4 Å or more, to under 3.6 Å, are 2 Al–Zr from 3.61 to 3.11 Å. Besides, 1 Al and 1 Zr move by 0.6 to 0.7 Å.", "A learned potential (PET-OMat) finds the crystal itself ready to distort, which may be its own error, so DFT started from the undistorted crystal. Other minima weren't looked for, and one may be lower. Also relaxed: Al–Zr2 (3.13 Å), 1.62 eV higher; Al–Zr2 (2.89 Å), 2.36 eV higher; Al–Zr2 (3.18 Å), 2.65 eV higher. That comparison is only on the relaxation's coarser k-points."]}, "run_times": {"this_property": ["The learned potential PET-OMat, relaxations of a supercell with an antisite pair (54 atoms, 4 defect positions): 29 s on 16 vCPUs (Intel Xeon).", "r²SCAN relaxation in a fixed cell, 5 runs (54 atoms, 3×3×3 k-mesh): from 81 s (9 steps) to 2.1 min (11 steps) on 16 vCPUs (AMD EPYC), summing to 8.4 min.", "r²SCAN single point, 10 runs: from 57 s (18 atoms, 525 k-points) to 3.4 min (54 atoms, 3×3×3 k-mesh, spin-polarised) on 16 vCPUs (AMD EPYC), summing to 26 min.", "r²SCAN single point (18 atoms, 81 k-points): 11 s on 4 vCPUs (AMD EPYC).", "Together these used 9.3 vCPU-hours.", "Its runs, timed or not, include those on the perfect crystal."]}}